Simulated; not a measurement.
{"fragment": "CH2NC", "formula": "C2H2N", "face": "Rh(111)", "about": "Part of a network of reactions for the thermal atomic layer deposition of Rh on itself. The slab was cut from the crystal at rev-vdW-DF2's lattice (a = 3.811 Å), and is 6.6 Å thick, with its lowest 50% of atoms held. In rev-vdW-DF2's tests of this slab with Cl, CO and an adatom, a finer k-mesh than the energies' moved an energy of adsorption by up to 0.01 eV (0.6%), a wider cell (where the site was the same) by 0.04 eV (2.1%), and more held layers by 0.06 eV (3.0%), where the percentages are of those energies' mean size. The clean slab has no moment in rev-vdW-DF2, but r²SCAN+rVV10 has a magnetic state that is 3 meV an atom lower, which isn't used.", "method": "Plane-wave PAW DFT. rev-vdW-DF2 made the structures and vibrations, from starts that learned potentials proposed, and r²SCAN+rVV10, optB88-vdW and RPBE are single points on those structures. optB88-vdW is close kin to rev-vdW-DF2, so their agreement shows little, and RPBE has no dispersion, so it binds large fragments too weakly. A star marks what is adsorbed. Each fragment is alone in its cell on a clean face, where a film that grows is crowded and rough. Energies are electronic, with no zero-point energy unless they say so. The slab is Rh64, with its lowest 32 atoms held, in a cell of 1.01 nm² by 25 Å, with a dipole correction. Its k-mesh is 2×2 shifted for structures and 3×3 shifted for energies, which are extrapolated from a Gaussian smearing of 0.2 eV. Each energy had a search for lower electronic states. rev-vdW-DF2's also tested for a magnet, and the other methods have spin only where it found one. Free molecules and solids were relaxed in rev-vdW-DF2 too, in cells and meshes of their own, and each method has one cutoff for them and the slab. Atoms count as bonded within 1.22 times the sum of their covalent radii plus 0.1 Å, and hollows of different stacking aren't told apart. Wavenumbers are with the slab held still, so by the reduced mass the stretch of a bond to one of its atoms is too low, by up to about half where that atom is much the lighter.", "search": "The learned potential PET-MAD relaxed 112 starts, which were made by docking it at random sites. It then tried 64 changes to the lowest. Another learned potential relaxed 144 more starts. DFT relaxed 5 of the proposed structures.", "known_errors": ["Against 9 binding energies of H, O and small molecules on Ru, Rh and Ir, derived from measurements, the mean absolute error was 0.33 eV (29% of the mean size) in rev-vdW-DF2, 0.49 (43%) in r²SCAN+rVV10, 0.33 (29%) in optB88-vdW and 0.29 (25%) in RPBE. In rev-vdW-DF2, all of them were too strong. RPBE's error is mostly that of NH₃ and two alkanes, which it binds too weakly or not at all. In rev-vdW-DF2, 7 differences between them of over 0.2 eV (0.61 on average) were 25% off, and 100% had the right sign. So rev-vdW-DF2 missed our pass mark (0.2 eV and 25%, with differences under 50% off and 85% right in sign). Trends between faces are barely tested. No measured case had a halogen, a precursor or a large ligand, or was on Mo or a compound.", "A random 75 early fragments were searched again, about three times as hard and from another seed. In rev-vdW-DF2 that found a state over 0.1 eV lower (3% of a mean formation energy) in 6 of them, by at most 0.8 eV. The larger ones among them had had about 50 to 65 starts on PET-MAD, where later ones have 112."], "formation_energy_eV": {"reaction": "2 CH4(g) + NH3(g) → CH2NC* + 4.5 H2(g)", "rev-vdW-DF2": 2.81, "r²SCAN+rVV10": 3.16, "optB88-vdW": 2.79, "RPBE": 3.64, "range": "0.85 eV, 27% of their mean size (0.37 eV without RPBE)", "signs": "agree"}, "in_rev-vdW-DF2": {"bonded": "C to 3 Rh", "bonds_to_the_slab_Å": {"C1–Rh(s)": [2.0, 2.0, 2.03]}, "own_bonds_Å": {"C1–N2": 1.33, "N2–C3": 1.28, "C3–H4": 1.1, "C3–H5": 1.09}, "bader_charge_e": -0.21, "bader_charges_e": {"C1": 0.22, "N2": -1.22, "C3": 0.67, "H4": 0.06, "H5": 0.06}, "work_function_eV": {"clean": 5.43, "with_it": 4.87}, "d_band_centre_of_the_bonded_atoms_when_clean_eV": -1.77, "largest_move_of_a_slab_atom_Å": 0.09, "wavenumbers_cm-1": "67 88 155 236 333 380 496 675 973 1139 1147 1450 1582 2950 3092", "poses_and_their_eV_above_it_on_the_structures_mesh": [["C to 3 Rh", 0.0], ["C to 3 Rh; N to 1 Rh; C to 1 Rh", 0.06], ["C to 3 Rh; N to 1 Rh; C to 1 Rh", 0.1], ["C to 3 Rh; N to 1 Rh; C to 1 Rh", 0.34]], "structure_Å": "C1 0.00 0.00 1.30; N2 -0.11 0.06 2.63; C3 0.67 -0.42 3.52; H4 1.58 -0.97 3.26; H5 0.42 -0.27 4.57; Rh(s) -1.37 -0.80 0.08; Rh(s) 1.40 -0.81 0.07; Rh(s) 0.01 1.59 0.09"}, "run_times": ["a search for a fragment's poses with the learned potential PET-MAD (69 atoms): 331 s on 16 vCPUs (AMD EPYC).", "relaxations with a learned potential, and not DFT (69 atoms): 19 s on one shared H100.", "rev-vdW-DF2 relaxation of a slab, 6 runs (64 to 69 atoms): 27 to 168 s each on 16 vCPUs (AMD EPYC).", "rev-vdW-DF2 single point on a slab, with a search for lower electronic states, 4 runs (64 to 69 atoms): 18 to 436 s each on 16 vCPUs (AMD EPYC).", "r²SCAN+rVV10 single point on a slab, with a search for lower electronic states, 2 runs (64 to 69 atoms): 101 to 235 s each on 16 vCPUs (AMD EPYC).", "optB88-vdW single point on a slab, with a search for lower electronic states, 2 runs (64 to 69 atoms): 40 to 69 s each on 16 vCPUs (AMD EPYC).", "RPBE single point on a slab, with a search for lower electronic states, 2 runs (64 to 69 atoms): 29 to 39 s each on 16 vCPUs (AMD EPYC).", "rev-vdW-DF2 force constants of an adsorbate by finite differences in the DFT code (69 atoms): 524 s on 16 vCPUs (AMD EPYC)."]}